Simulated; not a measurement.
{"formula": "RbBH4", "space_group": "F-43m", "property": "the elastic constants, and the bulk, shear and Young's moduli", "method": {"name": "small strains, starting from the crystal as relaxed in vdW-DF2", "program": "VASP 6.6.1", "run_in": "vdW-DF2", "as_run": ["VASP strained the relaxed crystal, in vdW-DF2."], "in_general": "The cell is strained slightly along each independent direction, its atoms are relaxed, and the elastic constants are read from the stresses, in the ground state's own method and magnetic order. The moduli are Hill's means for a dense polycrystal at 0 K. They say how a perfect crystal gives at first, and nothing of when it yields or breaks. Our DFT code, VASP or ABINIT gives the forces and stresses, and our own scripts fit the constants to them. Outside our DFT code they also relax the atoms, and they correct VASP's stress for its cutoff.", "caveats": ["At room temperature it is cubic, with its BH₄ ions oriented at random. This is an ordered cubic model, in which they all have the same orientation."]}, "notes": ["VASP strained the relaxed crystal, in vdW-DF2."], "caution": "Some of these results are doubtful; see the notes after them.", "structure": {"cell": {"a": 6.996}, "sites": [["Rb", "4a", 0, 0, 0], ["B", "4b", 0.5, 0.5, 0.5], ["H", "16e", 0.399, 0.399, 0.399]], "relaxed_in": "vdW-DF2", "starting_structure": "a calculated one from the Materials Project"}, "values": {"bulk_modulus_in_GPa": 15, "shear_modulus_in_GPa": 8, "Young's_modulus_in_GPa": 21}, "notes_on_the_results": {"notes": ["Elastic constants in GPa (atoms relaxed under strains of about 1%): C₁₁ = 36.0, C₁₂ = 4.3, C₄₄ = 5.0.", "A polycrystal, by Hill's mean: bulk modulus 14.9 GPa, shear modulus 8.1 GPa, Young's modulus 20.5 GPa, Poisson's ratio 0.27. The crystal is so anisotropic that the mean is only a rough guide, since Reuss's and Voigt's bounds put the shear modulus between 6.8 and 9.3 GPa."]}, "run_times": {"this_calculation": ["The learned potential PET-OMat, finite-difference Hessian to precondition DFT's relaxation, 2 runs (6 atoms): 9 s each on 4 vCPUs (Intel Xeon).", "VASP, vdW-DF2 relaxation in a fixed cell for the elastic constants, 2 runs (6 atoms, 6×6×6 k-mesh, 3 steps): 50 to 56 s each on 16 vCPUs.", "Together these used 29 vCPU-minutes."]}}